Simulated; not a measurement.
{"formula": "C4H5N3S", "space_group": "P2_1/c", "property": "orbital make-up of the electronic states", "method": {"name": "r²SCAN+rVV10, with Löwdin's projections of the states", "program": "our DFT code", "known_error": "In our tests on 61 crystals, our DFT code and VASP agreed within 0.05 eV on a centre and 1 point on a share nine times in ten, but another choice of orbitals often changes a share by 10 to 60% of itself, and typically moves a centre by 0.1 eV, or by 0.3 for an early metal's d and 0.7 for a metal's p."}, "notes": ["Our DFT code projects the states on free atoms' orbitals, made orthogonal by Löwdin's method, and our own script averages over energy, so counts and shares are approximate.", "A shell's centre is the mean energy of the middle 80% of its filled states, over all its element's atoms, and its marks are the means around their 10% and 90% points. Its count includes its share of the bonds, so a formally empty shell has one too.", "What a shell has below the lowest energy that is counted, as in the 2s bands of N, O and F, is left out, so its count can be short.", "Energies are from the valence-band top, and states are counted down to −12 eV. A shell may have gaps between its marks, so its centre is a mean and needn't be a level. Weight in a distant band can pull a mark far out, and the centre too.", "The shares of the highest filled and the lowest empty state are means over any states that are degenerate with them. Those within 0.3 eV can differ, since a flatter band nearby can outweigh that state.", "The rest of the states lies in shells that aren't named, such as most elements' outer s, or in no orbital, as between the atoms.", "The remaining notes are on the crystal's structure and ground state.", "In a crystal of molecules, the gap in r²SCAN+rVV10 was typically 35 to 45% narrower than by G₀W₀ in our tests."], "caution": "The crystal's structure or ground state is in some doubt; see the notes after the results.", "values": {"filled_shells": {"C 2p": {"electrons_per_atom": 2.6, "centre_eV": -5.24, "lower_mark_eV": -8.6, "upper_mark_eV": -2.2}, "H 1s": {"electrons_per_atom": 0.6, "centre_eV": -5.5, "lower_mark_eV": -8.9, "upper_mark_eV": -2.7}, "N 2p": {"electrons_per_atom": 3.2, "centre_eV": -3.82, "lower_mark_eV": -8.7, "upper_mark_eV": -0.3}, "S 3p": {"electrons_per_atom": 3.8, "centre_eV": -2.61, "lower_mark_eV": -6.2, "upper_mark_eV": -0.3}}, "shares_within_0.3_eV_of_the_valence_band_top_percent": {"N 2p": 53, "S 3p": 19, "C 2p": 11, "H 1s": 3, "the rest": 14}, "shares_within_0.3_eV_of_the_conduction_band_bottom_percent": {"N 2p": 68, "C 2p": 28, "the rest": 4}, "shares_of_the_highest_filled_state_percent": {"N 2p": 63, "C 2p": 14, "S 3p": 4, "H 1s": 1, "the rest": 18}, "shares_of_the_lowest_empty_state_percent": {"N 2p": 68, "C 2p": 27, "the rest": 4}}, "structure": {"cell": {"a": 7.613, "b": 6.989, "c": 11.299, "beta": 113.19}, "sites": [["C", "4e", 0.0799, 0.1764, 0.1196], ["C", "4e", 0.1048, 0.2164, 0.7295], ["C", "4e", 0.2445, 0.5097, 0.1546], ["C", "4e", 0.422, 0.7391, 0.5488], ["H", "4e", 0.0125, 0.0368, 0.1024], ["H", "4e", 0.0584, 0.2324, 0.3032], ["H", "4e", 0.2944, 0.7366, 0.4599], ["H", "4e", 0.4935, 0.601, 0.5644], ["H", "4e", 0.5206, 0.6504, 0.0452], ["N", "4e", 0.1339, 0.2444, 0.0296], ["N", "4e", 0.1875, 0.047, 0.7476], ["N", "4e", 0.218, 0.0849, 0.5459], ["S", "4e", 0.3618, 0.7293, 0.1861]], "relaxed_in": "r²SCAN+rVV10", "starting_structure": "a measured one from the Crystallography Open Database"}, "ground_state": {"method": "r²SCAN+rVV10", "program": "our DFT code", "energy_above_hull_meV_per_atom": 316, "magnetic_order": "none"}, "notes_on_the_results": {"notes": ["The remaining notes are on the crystal's structure and ground state.", "Another structure of this formula, a measured one (COD 2226802) in space group P-1, made of separate C₄H₅N₃S molecules whose atoms are bonded differently, lies 107 meV per atom below the crystal."]}, "run_times": {"this_property": ["Our DFT code, r²SCAN+rVV10 single point with density of states (52 atoms, 48 k-points, 384-point k-mesh for the density of states): 2.0 min on 16 vCPUs (Intel Xeon)."]}}